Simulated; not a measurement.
{"formula": "Rb2MnFeSe4", "space_group": "Fddd", "property": "relaxed structure and formation energy", "method": {"name": "r²SCAN+rVV10", "program": "dft", "known_error": "On compounds with a large volume per atom in our tests, it missed measured formation enthalpies by 0.06 eV per atom and volumes by 1.7% on average. Its competing phases and elements may have used any of our builds. Put on one zero, their energies agreed within 0.13 meV per atom in nine of ten, but about one magnetic run in fifty ended in another state."}, "notes": ["A learned potential took the relaxation's first steps, and DFT finished it. No distortion of lower symmetry was looked for, except any that an order of spins or orbitals brings, so the crystal may be unstable against one.", "The hull is built from a list of measured and predicted phases of these elements, in the same method. Most of those were relaxed by a learned potential and then loosely by DFT, which in a few left the potential's cell as it was.", "In our tests the cohesive energies of 22 transition metals missed by 0.4 eV per atom on average, and a compound carries its elements' errors in proportion.", "The states at the Fermi level are averaged over about 0.1 eV.", "Our list of phases has no other structure of this formula, so none was compared.", "Without a U, r²SCAN+rVV10 can turn an insulating sulfide or selenide with moments into a metal, as r²SCAN did GaV₄S₈ in our tests, though most such metals had no gap in HSE06 either.", "r²SCAN+rVV10 can give a metal moments that are too large, or that the real one lacks, and can choose the wrong order."], "caution": "Some of these results are doubtful; see the notes after them.", "structure": {"origin_choice": 2, "cell": {"a": 5.829, "b": 13.235, "c": 24.306}, "sites": [["Rb", "16g", 0.125, 0.125, 0.4465], ["Mn", "8a", 0.125, 0.125, 0.125], ["Fe", "8b", 0.125, 0.125, 0.625], ["Se", "32h", 0.1276, 0.2759, 0.32]], "relaxed_in": "r²SCAN+rVV10", "before_relaxation": {"source": "a calculated one from the Alexandria database", "space_group": "Fddd", "origin_choice": 2, "cell": {"a": 5.669, "b": 13.923, "c": 24.375}, "sites": [["Rb", "16g", 0.125, 0.125, 0.4457], ["Mn", "8a", 0.125, 0.125, 0.125], ["Fe", "8b", 0.125, 0.125, 0.625], ["Se", "32h", 0.1196, 0.281, 0.3213]]}}, "values": {"formation_energy_eV_per_atom": -0.979, "energy_above_hull_meV_per_atom": 39, "cohesive_energy_eV_per_atom": 3.59, "band_gap_eV": 0.0, "states_at_fermi_level_per_eV_per_atom": 0.38, "unenhanced_sommerfeld_coefficient_mJ_per_K2_per_mol_of_atoms": 0.89, "density_g_per_cm3": 4.23, "volume_Å3_per_atom": 29.3, "magnetic_order": "antiferromagnetic", "kind_of_order_is_decided_in_this_method": true, "net_moment_μB_per_formula_unit": 0.0, "dimensions_of_bonding": 3, "is_polar": false, "nearest_neighbours_Å": {"Fe–Se": 2.36, "Mn–Se": 2.38, "Rb–Se": 3.54}, "neighbours": {"Rb": "8 Se at 3.54 to 3.67 Å", "Mn": "4 Se at 2.38 Å and 2 Fe at 2.91 Å [MnSe₄ tetrahedron, angles 104 to 113°]", "Fe": "4 Se at 2.36 Å and 2 Mn at 2.91 Å [FeSe₄ tetrahedron, angles 105 to 113°]", "Se": "1 Fe at 2.36 Å, 1 Mn at 2.38 Å (Fe–Se–Mn 76°) and 4 Rb at 3.54 to 3.67 Å"}, "lowest_mixture_of_other_formulas": [{"formula": "RbFeSe2", "space_group": "C2/c", "share_of_atoms": 0.5, "formation_energy_eV_per_atom": -0.933, "structure_is_from": "the Materials Project"}, {"formula": "Rb2Mn3Se4", "space_group": "Ibam", "share_of_atoms": 0.375, "formation_energy_eV_per_atom": -1.199, "structure_is_from": "the Materials Project"}, {"formula": "Rb2Se5", "space_group": "P2_12_12_1", "share_of_atoms": 0.073, "formation_energy_eV_per_atom": -0.71, "structure_is_from": "the Materials Project"}, {"formula": "Rb2Se3", "space_group": "Cmc2_1", "share_of_atoms": 0.052, "formation_energy_eV_per_atom": -0.967, "structure_is_from": "the Materials Project"}], "energy_above_that_mixture_meV_per_atom": 39}, "notes_on_the_results": {"notes": ["Through its 4 Se, Mn shares edges with 2 Fe. Through its 4 Se, Fe shares edges with 2 Mn. That count leaves out Rb.", "The formation energy is relative to bcc Rb, antiferromagnetic δ-Mn (lower in r²SCAN+rVV10 than its usual form), ferromagnetic bcc Fe and trigonal Se.", "In its magnetic order, a distortion strains the crystal by up to 0.7% and shifts atoms by up to 0.03 Å, which is averaged out in the structure that is given."]}, "run_times": {"relaxation_and_ground_state": ["The learned potential PET-OMat, first guess at the structure, which DFT may not use (16 atoms): 12 s on 4 vCPUs (AMD EPYC).", "r²SCAN+rVV10 single point (16 atoms, 20 k-points, spin-polarised): 36 s on 4 vCPUs (Intel Xeon).", "r²SCAN+rVV10 single point, 35 runs: from 9 s (16 atoms, 120 k-points, spin-polarised, light settings) to 1.7 min (32 atoms, 108 k-points, spin-polarised) on 16 vCPUs, summing to 26 min.", "r²SCAN+rVV10 relaxation, 11 runs (spin-polarised): from 18 s (32 atoms, 24 k-points, 2 steps) to 6.0 min (32 atoms, 48 k-points, 2 steps) on 16 vCPUs, summing to 23 min.", "r²SCAN+rVV10 single point with band energies (32 atoms, 108 k-points, bands at 100 k-points, spin-polarised): 90 s on 16 vCPUs (AMD EPYC).", "Together these used 13 vCPU-hours."]}}